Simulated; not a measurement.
{"material": "amorphous Si₈₂Al₁₀P₈ oxide", "nominal_atomic_percent": {"Al": 3.34, "O": 66.56, "P": 2.68, "Si": 27.42}, "how_its_cells_were_made": "The learned potential PET-MAD-S 1.6 cooled 6 melts of about 100 atoms (starting temperature 4100 to 4500 K) at 91 to 99 K/ps, with its pressure corrected to DFT's, to 45% of their starting temperature, and then to 300 K in a few ps. VASP, in r²SCAN+rVV10 without spin, then relaxed each glass's atoms and volume at 0 K. Springs kept the hot anions from pairing. So fast a quench leaves more disorder than a real glass has, and the composition may really crystallise or unmix.", "cells": 6, "density": {"method": "The volume that VASP's r²SCAN+rVV10 gave after the learned potential's quench.", "known_error": "It was 4% from the measured density (root mean square) in 45 oxide glasses and dense films.", "g_per_cm3": 2.3}, "thermal_conductivity": {"method": "Calculated by the harmonic theory of Allen and Feldman, in r²SCAN+rVV10 without spin, by our plane-wave PAW DFT code. That relaxed each cell's atoms again at its volume, to 0.003 eV/Å, and found its force constants by perturbation theory, at 500 eV and Γ. They were interpolated to 4×4×4 wavevectors, with the long-ranged forces of the Born charges. A mode's diffusivity sums its couplings to the others by the heat flux, and we gave that sum's delta function a Gaussian's standard deviation of 1.5 to 1.6 meV, which is four spacings of the lower half of the modes. The modes have Bose–Einstein statistics, and the structure is frozen at every temperature. Anharmonicity, the long free paths of sound waves, any electrons' heat and a film's interfaces are left out.", "known_error": "It usually reads low, and it failed its check on films. For about 55 bulk oxide glasses at room temperature, it gave a median 0.8 of the measured value, and 0.65 to 1.1 for eight in ten. About a quarter of those were measured as diffusivities, which we multiplied by our own heat capacities. For 19 oxide and nitride films the median was 0.8 too, but that range was 0.5 to 1.6, and it predicted the changes between one laboratory's films no better than assuming none. In–Zn and In–Ga–Zn oxides read 0.45 to 0.75, and no oxide of Hf or Zr could be checked. Other temperatures are nearly unchecked, and the cold values can be much lower still, as Si₃N₄'s was at 100 K.", "numerical_tests": "In tests on three to fourteen oxide cells each, other k-points, a higher cutoff or HSE06 moved the value at 300 K by under 2%. Twice the atoms moved Al₂O₃'s by 2%, and SiO₂'s by −1 ± 8%. VASP's force constants, with our own sum, agreed within 3% in two cells.", "cautions": ["Some of these results are doubtful; see the notes after them."], "at_300_k_w_per_m_k": 0.942, "its_standard_error_over_the_cells": 0.02, "by_cell_at_300_k_w_per_m_k": {"1": 0.992, "2": 0.976, "3": 0.94, "4": 0.919, "5": 0.845, "6": 0.982}, "thermal_diffusivity_at_300_k_mm2_per_s": 0.556, "by_temperature_w_per_m_k": {"100 K": 0.466, "150 K": 0.65, "200 K": 0.779, "250 K": 0.872, "300 K": 0.942, "400 K": 1.04, "500 K": 1.1, "600 K": 1.14}, "notes_on_the_results": {"cautions": ["In cell 3, some interpolated modes away from Γ are imaginary, and are left out."]}}, "minimum_thermal_conductivity": {"method": "Cahill and Pohl's formula, for comparison, with the speeds of sound from Voigt's averages of VASP's r²SCAN+rVV10 elastic constants. For those a learned potential proposed how the ions follow a strain.", "known_error": "For about 75 oxides and nitrides, the value at 300 K was a median 1.0 times the measured one, and 0.7 to 1.6 for eight in ten. Such cells' Young's moduli average about a fifth under the measured ones, so the speeds are probably a tenth low.", "longitudinal_and_transverse_speeds_km_per_s": [6.0, 3.53], "at_300_k_w_per_m_k": 1.1, "at_high_temperature_w_per_m_k": 1.2}, "thermodynamics": {"method": "Our harmonic sums over the same r²SCAN+rVV10 modes of our DFT code, at constant volume.", "known_error": "They weren't checked against measurements. They leave out anharmonicity, expansion, the glass transition and the configurational entropy.", "heat_capacity_j_per_g_k": {"100 K": 0.259, "150 K": 0.41, "200 K": 0.538, "250 K": 0.645, "300 K": 0.736, "400 K": 0.875, "500 K": 0.97, "600 K": 1.04}, "vibrational_entropy_at_300_k_j_per_k_and_mole_of_atoms": 14.0, "zero_point_energy_mev_per_atom": 104.0}, "vibrations": {"method": "Our sums over the same harmonic r²SCAN+rVV10 modes and Allen–Feldman diffusivities of our DFT code, with the cells pooled. A participation ratio is 1 where all atoms share a mode's energy equally.", "known_error": "They weren't checked against measurements. In four cells of various glasses, VASP's wavenumbers agreed within about 5 cm⁻¹ (root mean square). So small a cell describes the lowest band poorly, and overstates a localised mode's participation ratio.", "columns": ["per cent of the modes", "their mean diffusivity in mm²/s", "per cent of the conductivity at 300 K", "their mean participation ratio at Γ", "per cent of the infrared intensity at Γ, by the Born charges of every cell"], "by_wavenumber_per_cm": {"0 to 100": [5.8, 0.982, 17.1, 0.5, 0.1], "100 to 200": [11.4, 0.839, 27.8, 0.52, 0.3], "200 to 300": [11.8, 0.657, 20.9, 0.49, 1.0], "300 to 400": [13.2, 0.476, 15.2, 0.49, 4.2], "400 to 500": [12.0, 0.328, 8.3, 0.46, 11.4], "500 to 600": [5.7, 0.286, 2.9, 0.4, 2.8], "600 to 700": [4.9, 0.392, 2.7, 0.37, 3.0], "700 to 800": [7.4, 0.291, 2.4, 0.31, 5.0], "800 to 900": [6.1, 0.157, 0.9, 0.23, 5.2], "900 to 1000": [2.9, 0.073, 0.1, 0.08, 11.5], "1000 to 1100": [8.3, 0.169, 0.7, 0.21, 36.9], "1100 to 1200": [7.4, 0.268, 0.7, 0.23, 14.8], "1200 to 1300": [3.0, 0.223, 0.2, 0.11, 3.5], "1300 to 1400": [0.3, 0.052, 0.0, 0.03, 0.3]}}, "dielectric_response": {"method": "Perturbation theory in r²SCAN+rVV10 by our DFT code, on a shifted 2×2×2 mesh, with the ions' part from the harmonic modes at Γ. One soft mode can dominate that part in a cell, so these are medians over every cell.", "known_error": "These weren't themselves checked against measurements. In 356 oxide cells both constants were a median 2% above those of a method in VASP, whose static constant erred by about 25% against measured oxides. That one was 1.6 to 1.8 times too high for five of nine films with much La or Zr, and only 0.4 to 0.6 of the four highest measured constants, those of Nb₂O₅, SrTa₂O₆, LaLuO₃ and a bismuth borate.", "electronic_dielectric_constant": 2.2, "static_dielectric_constant": 4.09, "mean_born_charges_e": {"Al": 2.66, "O": -1.6, "P": 3.47, "Si": 3.23}}, "run_times": ["r²SCAN+rVV10 relaxation, perturbation theory with a field and Allen–Feldman sums in our DFT code, 6 runs (99 to 101 atoms): 355 to 1,002 s each on 16 vCPUs (AMD EPYC, Intel Xeon)."]}